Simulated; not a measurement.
{"formula": "TiNi", "space_group": "Cmcm", "property": "surface energy and work function", "of": {"face": "(0 0 1)", "termination": "TiNi, with TiNi at 1.99 Å beneath it as cut"}, "method": {"name": "r²SCAN on a slab", "program": "dft", "known_error": "In our r²SCAN tests, work functions were 0.2 eV too low on average and up to 0.7 (37 faces of 16 crystals), and five elements' mean surface energies within 21% of measurement; compounds' are untested."}, "notes": ["The slab has no spin, so any moment that Ni would take up at the face is left out.", "The surface stress is rough: in our test on one face of a metal, it went from 0.8 to 1.9 N/m with the mesh and the thickness.", "The cut breaks 29.4 Ti–Ni (2.52 Å), 14.7 Ti–Ti (3.18 Å) and 7.4 Ni–Ni (2.55 Å) bonds per nm², for the two new faces together.", "The slab is bare and stoichiometric. A learned potential (PET-OMat) chose its cut and starting positions, from which r²SCAN relaxed it. A reconstruction may have been missed, and no other thickness was tried."], "structure": {"cell": {"a": 2.903, "b": 9.371, "c": 3.976}, "sites": [["Ti", "4c", 0, 0.1422, 0.25], ["Ni", "4c", 0, 0.4147, 0.25]], "relaxed_in": "r²SCAN", "starting_structure": "a measured one from the Crystallography Open Database", "slab": {"atoms": 16, "thickness_A": 15.9, "surface_cell": {"a": 2.9, "b": 4.9, "gamma": 107.2}}}, "values": {"surface_energy_J_per_m2": 2.4, "work_function_eV": 4.3, "tensile_surface_stress_averaged_over_directions_N_per_m": 1.3, "outer_atoms_move_out_from_slab_middle_A": {"Ti": -0.12, "Ni": -0.08}}, "ground_state": {"method": "r²SCAN", "program": "dft", "energy_above_hull_meV_per_atom": 0, "magnetic_order": "none"}, "notes_on_the_results": {"notes": ["The remaining notes are on the crystal's structure and ground state.", "The crystal's relaxation began in space group P2_1/m with 4 atoms in the primitive cell, and ended within 0.03 Å of the higher symmetry of space group Cmcm."]}, "run_times": {"this_property": ["The learned potential PET-OMat, first guess at the structure, which DFT may not use (4 atoms): 13 s on 4 vCPUs (AMD EPYC).", "The learned potential PET-OMat, screening and relaxations of candidate slabs, 3 runs (at most 112 atoms): from 21 s (1 face) to 80 s (13 faces) on 16 vCPUs, summing to 2.2 min.", "r²SCAN relaxation in a fixed cell, 3 runs (cell with vacuum, 4 steps): from 48 s (12 atoms, 130 k-points) to 2.5 min (20 atoms, 78 k-points) on 16 vCPUs, summing to 5.5 min.", "r²SCAN single point, 6 runs: from 17 s (4 atoms, 3,876 k-points) to 86 s (20 atoms, 171 k-points, cell with vacuum) on 16 vCPUs, summing to 3.7 min.", "Together these used 3.1 vCPU-hours.", "These runs were for 3 cuts of its faces together."]}}